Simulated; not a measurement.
{"formula": "Eu3Po(SO4)4", "space_group": "Pm", "property": "Mössbauer parameters", "of": {"nucleus": "151Eu"}, "method": {"name": "r²SCAN", "program": "dft", "known_error": "In our tests its isomer shifts missed 26 measured ones by 1.3 mm/s on average, of a range of 14."}, "notes": ["The parameters are for atoms at rest. Velocities are for the γ ray of 21.54 keV. The coupling is eQVzz, for the ground level's tabulated quadrupole moment Q of +903 mb (Stone, IAEA, INDC(NDS)-0833, 2021). A site's number counts its element's sites in the structure's order.", "The isomer shift is against EuF₃, from the density at the nucleus by a straight line that is fitted to the measured shifts of 26 sites. It spreads the shifts of Eu(II) about half as widely again as they are measured. For Eu(III) it has held only in oxides and a fluoride. Beside Cl and Br, r²SCAN left that ion partly divalent, and its shift 4 mm/s too low. We haven't compared this nucleus's calculated couplings with measured ones.", "Spin–orbit coupling is left out, which can move the gradients at and beside Eu and Po. In our tests it moved some heavy elements' by next to nothing, and Bi's in Bi₂Se₃ by over half.", "The gradients are those of the magnetic state, whose order, uneven filling of the orbitals or slight distortion can give a site a gradient or an asymmetry that the structure's symmetry forbids.", "In a metal, Eu that is really trivalent or of intermediate valence can come out too nearly divalent, with a shift that is several mm/s too low.", "The remaining notes are on the crystal's structure and ground state.", "Nearly all the compounds of Po from which the hull is built are copies of like elements' compounds, so a missing competing phase is likelier than usual.", "r²SCAN puts Eu's filled 4f levels too high, which narrows the gap of a compound of divalent Eu or closes it, and its volume can be 5% too small.", "Without a U, r²SCAN can turn an insulating oxide or halide with moments into a metal.", "r²SCAN can give a metal moments that are too large, or that the real one lacks, and can choose the wrong order."], "caution": "The crystal's structure or ground state is in some doubt; see the notes after the results.", "structure": {"cell": {"a": 8.311, "b": 5.163, "c": 8.233, "beta": 93.98}, "sites": [["Eu", "1a", 0, 0, 0], ["Eu", "1a", 0.069, 0, 0.5065], ["Eu", "1b", 0.4092, 0.5, 0.0989], ["Po", "1b", 0.5625, 0.5, 0.5828], ["S", "1a", 0.4134, 0, 0.8553], ["S", "1a", 0.6738, 0, 0.3038], ["S", "1b", 0.0158, 0.5, 0.2356], ["S", "1b", 0.0768, 0.5, 0.7461], ["O", "1a", 0.321, 0, 0.0066], ["O", "1a", 0.3036, 0, 0.7092], ["O", "1a", 0.7675, 0, 0.1588], ["O", "1a", 0.7783, 0, 0.454], ["O", "1b", 0.1866, 0.5, 0.8949], ["O", "1b", 0.1624, 0.5, 0.5967], ["O", "1b", 0.923, 0.5, 0.0765], ["O", "1b", 0.9162, 0.5, 0.3728], ["O", "2c", -0.0241, 0.262, 0.7477], ["O", "2c", 0.1253, 0.2658, 0.2417], ["O", "2c", 0.5676, 0.2342, 0.3005], ["O", "2c", 0.515, 0.2374, 0.8638]], "relaxed_in": "r²SCAN", "starting_structure": "a guess, made by putting other elements into another crystal's structure, with its cell estimated from like compounds, by learned potentials and a fit to DFT's volumes"}, "values": {"sites": {"Eu1": {"isomer_shift_mm_per_s": -10.0, "quadrupole_coupling_mm_per_s": null}, "Eu2": {"isomer_shift_mm_per_s": -10.3, "quadrupole_coupling_mm_per_s": null}, "Eu3": {"isomer_shift_mm_per_s": -10.6, "quadrupole_coupling_mm_per_s": null}}, "mean_isomer_shift_mm_per_s": -10.3}, "ground_state": {"method": "r²SCAN", "program": "dft", "energy_above_hull_meV_per_atom": 76, "magnetic_order": "antiferromagnetic"}, "notes_on_the_results": {"notes": ["At Eu1 the calculation gives a quadrupole coupling eQVzz of −15.37 mm/s, from Vzz = −12.2 at 42° to its shortest bond (to O) and η = 0.28, with Vzz in 10²¹ V/m².", "At Eu2 the calculation gives a quadrupole coupling eQVzz of +9.43 mm/s, from Vzz = +7.51 along b and η = 0.95, with Vzz in 10²¹ V/m².", "At Eu3 the calculation gives a quadrupole coupling eQVzz of −22.21 mm/s, from Vzz = −17.7 at 16° to its shortest bond (to O) and η = 0.86, with Vzz in 10²¹ V/m².", "No quadrupole coupling is given as a value, since the f shell isn't half full, and this calculation can't be relied on for which of its orbitals are filled.", "No hyperfine field is given, since in our tests at Eu and Gd its contact part was 3 to 8 times the whole measured field.", "The remaining notes are on the crystal's structure and ground state.", "The crystal's relaxation moved far from the starting structure.", "Another structure of this formula, one built by analogy with a form of Ba₃PbS₄O₁₆, in space group Pm too but with its atoms arranged differently, lies 10 meV per atom below the crystal.", "Relaxing the crystal in its magnetic order failed or led to another order, so its structure is not its own minimum.", "The ground state's Fermi level lies less than 0.1 eV below a gap of about 0.7 eV, with 2 holes between them for every 48 atoms."]}, "run_times": {"this_property": ["r²SCAN single point with electric field gradients, with its SCF unconverged, 4 runs (48 atoms, spin-polarised): from 7.3 min (90 k-points) to 41 min (150 k-points) on 16 vCPUs (AMD EPYC), summing to 78 min.", "r²SCAN single point with electric field gradients, 2 runs (48 atoms, spin-polarised): 48 min (90 k-points) and 55 min (150 k-points) on 32 vCPUs.", "Together these used 76 vCPU-hours."]}}